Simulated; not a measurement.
{"material": "amorphous La₅₉Hf₄₁ oxide", "nominal_atomic_percent": {"Hf": 15.16, "La": 21.81, "O": 63.03}, "how_its_cells_were_made": "The learned potential PET-MAD-S 1.6 cooled 6 melts of about 100 atoms (starting temperature 4300 to 4500 K) at 95 to 290 K/ps, with its pressure corrected to DFT's, to 45% of their starting temperature, and then to 300 K in a few ps. VASP, in r²SCAN+rVV10 without spin, then relaxed each glass's atoms and volume at 0 K. Springs kept the hot anions from pairing. So fast a quench leaves more disorder than a real glass has, and the composition may really crystallise or unmix.", "cell": "Number 6 of 6. One cell's values scatter about the glass's.", "atoms_in_the_cell": {"Hf": 15, "La": 22, "O": 63}, "structure": {"method": "A learned potential's quench, last relaxed in r²SCAN+rVV10 by our DFT code.", "cubic_cell_side_angstrom": 11.497, "positions_angstrom": {"Hf": [[4.51, 7.76, 2.88], [9.39, 10.41, 8.46], [11.47, 0.91, 9.83], [6.6, 7.07, 5.46], [3.68, 4.81, 1.89], [9.82, 4.19, 1.53], [2.26, 2.8, 4.54], [1.67, 1.3, 1.89], [8.32, 3.54, 5.67], [6.44, 5.22, 0.12], [6.56, 4.57, 8.41], [0.96, 6.49, 1.94], [7.04, 7.56, 9.53], [4.18, 2.11, 11.36], [4.77, 4.29, 5.68]], "La": [[2.45, 7.0, 5.38], [8.03, 10.41, 4.5], [7.29, 1.31, 10.17], [1.47, 9.96, 7.78], [9.63, 3.82, 9.12], [9.67, 11.49, 1.2], [6.29, 1.37, 6.66], [10.77, 5.45, 4.45], [1.18, 3.98, 11.05], [5.88, 10.77, 1.22], [5.28, 9.88, 7.86], [2.29, 9.91, 0.13], [3.52, 11.02, 4.88], [7.01, 2.57, 2.59], [0.97, 4.55, 7.3], [3.3, 6.83, 9.14], [11.19, 7.73, 10.26], [0.05, 9.56, 3.47], [3.07, 1.9, 8.14], [10.96, 0.98, 5.58], [9.54, 7.46, 7.08], [8.18, 7.33, 2.22]], "O": [[10.04, 4.23, 6.55], [5.29, 6.18, 1.71], [2.72, 3.02, 1.27], [6.72, 5.19, 6.34], [0.93, 10.91, 1.82], [10.58, 10.63, 10.43], [4.21, 9.04, 1.42], [0.95, 5.85, 9.33], [1.35, 2.27, 6.27], [10.98, 8.85, 8.29], [8.52, 6.93, 4.88], [10.94, 0.15, 7.89], [1.85, 8.54, 9.83], [7.5, 11.29, 8.3], [0.61, 7.31, 3.75], [3.28, 8.31, 7.36], [7.83, 4.8, 1.48], [5.08, 3.85, 0.72], [9.19, 9.31, 2.46], [9.03, 3.92, 3.82], [6.37, 8.29, 3.69], [7.2, 3.84, 10.25], [3.16, 3.26, 10.04], [8.5, 1.57, 5.6], [0.41, 2.82, 9.0], [3.32, 0.47, 0.68], [1.42, 4.63, 4.9], [0.13, 6.62, 6.42], [0.64, 8.16, 0.93], [0.39, 1.63, 0.24], [9.18, 9.76, 6.53], [3.9, 2.36, 5.77], [6.65, 7.94, 7.2], [2.87, 6.49, 2.89], [5.96, 1.51, 0.69], [6.39, 3.11, 4.92], [3.86, 4.02, 3.76], [3.55, 11.29, 7.21], [5.15, 3.43, 7.62], [10.27, 4.67, 11.17], [7.76, 10.95, 0.02], [9.54, 1.68, 9.9], [1.81, 0.1, 9.51], [4.86, 6.3, 4.81], [5.33, 8.59, 9.72], [10.17, 6.27, 2.16], [4.92, 1.17, 9.64], [1.1, 10.55, 5.38], [8.17, 5.97, 8.61], [7.08, 0.26, 2.89], [8.66, 8.65, 9.25], [3.08, 1.17, 3.39], [0.67, 2.02, 3.51], [9.06, 2.3, 1.47], [7.79, 3.06, 7.74], [5.6, 5.87, 9.7], [3.3, 5.26, 6.95], [2.4, 5.75, 0.55], [10.1, 11.34, 3.81], [7.4, 7.06, 11.42], [5.88, 10.84, 5.64], [3.43, 8.83, 4.19], [0.34, 4.5, 1.99]]}}, "density": {"method": "The volume that VASP's r²SCAN+rVV10 gave after the learned potential's quench.", "known_error": "It was 4% from the measured density (root mean square) in 45 oxide glasses and dense films.", "g_per_cm3": 7.37}, "thermal_conductivity": {"method": "Calculated by the harmonic theory of Allen and Feldman, in r²SCAN+rVV10 without spin, by our plane-wave PAW DFT code. That relaxed the cell's atoms again at its volume, to 0.003 eV/Å, and found its force constants by perturbation theory, at 500 eV and Γ. They were interpolated to 4×4×4 wavevectors, with the long-ranged forces of the Born charges. A mode's diffusivity sums its couplings to the others by the heat flux, and we gave that sum's delta function a Gaussian's standard deviation of 0.91 meV, which is four spacings of the lower half of the modes. The modes have Bose–Einstein statistics, and the structure is frozen at every temperature. Anharmonicity, the long free paths of sound waves, any electrons' heat and a film's interfaces are left out.", "known_error": "It usually reads low, and it failed its check on films. For about 55 bulk oxide glasses at room temperature, it gave a median 0.8 of the measured value, and 0.65 to 1.1 for eight in ten. About a quarter of those were measured as diffusivities, which we multiplied by our own heat capacities. For 19 oxide and nitride films the median was 0.8 too, but that range was 0.5 to 1.6, and it predicted the changes between one laboratory's films no better than assuming none. In–Zn and In–Ga–Zn oxides read 0.45 to 0.75, and no oxide of Hf or Zr could be checked. Other temperatures are nearly unchecked, and the cold values can be much lower still, as Si₃N₄'s was at 100 K.", "at_300_k_w_per_m_k": 0.731, "along_x_y_and_z_at_300_k_w_per_m_k": [0.714, 0.74, 0.739], "by_temperature_w_per_m_k": {"100 K": 0.403, "150 K": 0.536, "200 K": 0.628, "250 K": 0.689, "300 K": 0.731, "400 K": 0.78, "500 K": 0.807, "600 K": 0.822}}, "dielectric_response": {"method": "Perturbation theory in r²SCAN+rVV10 by our DFT code, on a shifted 2×2×2 mesh, with the ions' part from the harmonic modes at Γ. One soft mode can dominate that part in a cell.", "known_error": "These weren't themselves checked against measurements. In 356 oxide cells both constants were a median 2% above those of a method in VASP, whose static constant erred by about 25% against measured oxides. That one was 1.6 to 1.8 times too high for five of nine films with much La or Zr, and only 0.4 to 0.6 of the four highest measured constants, those of Nb₂O₅, SrTa₂O₆, LaLuO₃ and a bismuth borate.", "electronic_dielectric_constant": 4.25, "static_dielectric_constant": 24.6, "mean_born_charges_e": {"Hf": 4.79, "La": 4.12, "O": -2.58}}, "notes_on_the_results": {"remarks": ["1 of the 6 melts showed Bragg peaks at first, and ended amorphous only when cooled again, faster."]}, "run_times": ["r²SCAN+rVV10 relaxation, perturbation theory with a field and Allen–Feldman sums in our DFT code (100 atoms): 951 s on 16 vCPUs (AMD EPYC)."]}